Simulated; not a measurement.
{"formula": "K2HgSiTe4", "space_group": "I-42m", "property": "effective masses", "method": {"name": "r²SCAN+rVV10 without spin–orbit coupling or phonons, as the bare bands' conductivity masses, averaged over each edge's carriers at 300 K", "program": "The DFT code and BoltzTraP2 26.3.1", "known_error": "In our tests against HSE06 with spin–orbit coupling, r²SCAN's mean masses were 8% off for the electrons of 12 semiconductors and 13% off for the holes of nine, which were mostly too light."}, "notes": ["A carrier's mass is the harmonic mean over directions.", "The distance to the next band is the least at one k-point, among the states within 0.1 eV of the edge.", "Spin–orbit coupling on its heavy atoms can change the masses markedly.", "Coordinates of k are in the reciprocal axes of the conventional cell.", "The remaining notes are on the crystal's structure and ground state.", "Without spin–orbit coupling, a narrow gap in r²SCAN+rVV10 of a compound of Sb, Te, Hg or Tl can be too wide as well as too narrow.", "With spin–orbit coupling a gap in r²SCAN+rVV10 is usually too narrow, so it needn't be nearer the real one than the gap without."], "caution": "Some of these results are doubtful; see the notes after them.", "structure": {"cell": {"a": 8.491, "c": 7.214}, "sites": [["K", "4c", 0, 0.5, 0], ["Hg", "2a", 0, 0, 0], ["Si", "2b", 0, 0, 0.5], ["Te", "8i", 0.1677, 0.1677, 0.2838]], "relaxed_in": "r²SCAN+rVV10", "starting_structure": "a calculated one, made by putting other elements into a structure from the Materials Project or the Crystallography Open Database and relaxing it with the learned potential PET-OMat"}, "values": {"electron_mass_mₑ": 0.33, "electron_masses_by_direction_mₑ": {"in the ab plane": 0.34, "along c": 0.32}, "electron_density_of_states_mass_mₑ": 0.32, "effective_density_of_conduction_states_at_300_K_per_cm3": 4.6e+18, "conduction_bottom_at": "zone-boundary point k = (1, 0, 0)", "distance_to_the_next_conduction_band_eV": 2.23, "hole_mass_mₑ": 0.92, "hole_masses_by_direction_mₑ": {"in the ab plane": 0.95, "along c": 0.87}, "hole_density_of_states_mass_mₑ": 4.1, "effective_density_of_valence_states_at_300_K_per_cm3": 2.1e+20, "valence_top_at": "near k = (0.12, 0.13, 0.75)", "distance_to_the_next_valence_band_eV": 0.0}, "ground_state": {"method": "r²SCAN+rVV10", "program": "dft", "energy_above_hull_meV_per_atom": 0, "magnetic_order": "none"}, "notes_on_the_results": {"notes": ["With spin–orbit coupling the valence top is at Γ, so the holes' masses may differ from these."]}, "run_times": {"this_property": ["r²SCAN+rVV10 single point with band energies, 2 runs (8 atoms, 5×5×5 k-mesh): 12 s (bands at 1 k-point) and 13 s (bands at 27 k-points) on 4 vCPUs (Intel Xeon).", "r²SCAN+rVV10 single point with band energies, 5 runs (8 atoms, 5×5×5 k-mesh): from 11 s (bands at 159 k-points) to 32 s (bands at 320 k-points) on 16 vCPUs, summing to 89 s.", "BoltzTraP2, band interpolation and Boltzmann transport (8 atoms, 4 bands, 640 irreducible k-points): 13 s on 4 vCPUs (AMD EPYC).", "Together these used 26 vCPU-minutes."]}}